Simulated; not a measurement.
{"formula": "LaSb3O9", "space_group": "Cmcm", "property": "point defect", "of": {"defect": "W on Sb's site", "site": ["Sb", "8f", 0, 0.3783, 0.5917]}, "method": {"name": "HSE06 supercell at one k-point, with the atoms held where r²SCAN left them after a search in PBEsol, and corrected for its size", "program": "VASP 6.6.1, with our DFT code for the band gap and the permittivities, and pydefect 0.10.1 for the correction", "known_error": "Twenty donors' levels were 0.13 eV from measured ones on average, but the eight deeper than 0.1 eV were 0.3 off and the worst 1.2."}, "notes": ["Charges from +1 to −1 were calculated, in a supercell of 104 atoms whose images lie 11.0 Å apart. There, at one mean-value k-point, away from Γ, VASP relaxed twelve defect structures with PBEsol, and then, with r²SCAN, the best at each charge that the defect held. A relaxation stops, often at its first step in the second functional, once it is predicted to gain under 4 meV more in the first or 8 meV in the second, and that gain is counted. One that runs out of steps may have up to 50 meV left. The size correction (after Kumagai and Oba) uses a static permittivity of 12.7 to 19.9 by axis. Of two sites it is on the one that is lowest at a charge of +1, by 0.32 eV in PBEsol. Its other charges were started only there, and on another site its levels may differ.", "Only the nearest neighbours are listed, so longer bonds may be left out.", "Spin–orbit coupling is left out, though it is strong in the 5d shell of W, so any level or spin that involves that shell is less sure.", "The remaining notes are on the crystal's structure and ground state.", "The gap in r²SCAN is typically 20 to 30% too narrow, by our tests."], "caution": "Some of these results are doubtful; see the notes after them.", "structure": {"cell": {"a": 6.556, "b": 8.894, "c": 11.816}, "sites": [["La", "4c", 0, 0.2552, 0.25], ["Sb", "4a", 0, 0, 0], ["Sb", "8f", 0, 0.3783, 0.5917], ["O", "4c", 0, 0.5607, 0.25], ["O", "8f", 0, 0.1638, 0.6151], ["O", "8f", 0, 0.3961, 0.074], ["O", "16h", 0.196, 0.112, 0.0984]], "relaxed_in": "r²SCAN", "starting_structure": "a measured one from the Crystallography Open Database"}, "values": {"host_band_gap_eV": 3.51, "stable_charges": [1, 0], "further_charges_may_be_stable": true, "transition_levels": [{"charges": "+1/0", "above_valence_band_eV": null, "below_conduction_band_eV": null}]}, "ground_state": {"method": "r²SCAN", "program": "our DFT code", "energy_above_hull_meV_per_atom": 0, "magnetic_order": "none"}, "notes_on_the_results": {"notes": ["VASP then ran HSE06 on three of the defect's structures and on the perfect cell, with the atoms held. Those are the states that were stable in r²SCAN or might become so, with any other spin that lay lowest in PBEsol but that neither of the two could hold, and the hybrid hasn't tested any other charge. The valence-band top is the perfect cell's highest level, moved by r²SCAN's step from its k-point to the true top, and the gap of 3.5 eV is HSE06's by our DFT code. These values leave out spin–orbit coupling, which hardly changes the ground state's gap.", "As the Fermi level rises through the gap, the defect's charge goes from +1 to 0. (+1/0) isn't settled: at a charge of 0, the study in r²SCAN, with self-interaction taken out, traps its electron, and the hybrid binds it less than that study does, and by under 0.6 eV if at all, on a structure from that study. It isn't known whether the defect can turn negative.", "Counting from the valence-band top, the study from r²SCAN's energies, in the same gap, has (+1/0) at 3.11 eV. That study's energy at a charge of 0 isn't plain r²SCAN's, whose self-interaction tends to spread a carrier. The trapped electron's energy is taken from its orbital, as calculated in the same structure without that carrier.", "At a charge of +1, it has 6 O at 1.82 to 2.03 Å, where Sb had 6 O at 1.93 to 2.02 Å.", "At a charge of −1, HSE06 leaves a force of 0.9 eV/Å, net of any in the perfect cell, on an atom of a localised state that misses being stable by 0.09 eV, so that state might gain up to some tenths of an eV by relaxing. With self-interaction taken out, the study in r²SCAN traps an electron 0.40 eV from the conduction-band bottom, at a charge of 0. Methods can differ by half an eV or more on such a carrier, even on one structure.", "Where W has a partly filled d or f shell, its levels are less sure, since its structures and spins come from semilocal functionals, and a hybrid too can misplace such a shell. At a charge of −1 the extra electrons spread widely from each of the search's usual starting structures that settled in PBEsol, whose conduction band lies too low. So four distorted starting structures were relaxed again at a k-point where that band lies 0.86 eV higher. The lowest structure that kept those electrons localised was relaxed in r²SCAN at the usual k-point, and kept them there too.", "These further numbers aren't settled. A state at a charge of 0 isn't counted, since a carrier is bound less than in r²SCAN with its self-interaction taken out. If it is counted, then by HSE06's own states, at +1, 0 and −1, (+1/0) lies 0.07 eV below the conduction-band bottom.", "No starting structure put a second electron into the first one's distortion, so a state with two may lie lower than any here, which would deepen its level or add one.", "HSE06 often makes so wide a gap too narrow, by a few tenths of an eV or, in the widest, by over 2 eV, so levels may lie further from one edge or both than is given, and one just inside the true gap may be missed.", "The remaining notes are on the crystal's structure and ground state.", "The crystal's relaxation began in space group P2_1/m with 26 atoms in the primitive cell, and ended within 0.03 Å of the higher symmetry of space group Cmcm."]}, "run_times": {"this_property": ["Our DFT code, r²SCAN single point (26 atoms, 24 k-points): 29 s on 4 vCPUs (Intel Xeon).", "Our DFT code, r²SCAN single point (26 atoms, 120 k-points): 14 s on 16 vCPUs (AMD EPYC).", "Our DFT code, HSE06 single point (26 atoms, 24 k-points): 1.8 min on 16 vCPUs (AMD EPYC).", "Our DFT code, r²SCAN single point with band energies (26 atoms, 72 k-points, bands at 4 k-points): 9 s on 16 vCPUs (AMD EPYC).", "Our DFT code, r²SCAN DFPT Γ-point phonons, permittivity and Born charges with their ground state (26 atoms, 48 k-points, further k-points of its own for the field's response): 2.1 min on 16 vCPUs (AMD EPYC).", "pydefect, finite-size charge corrections, 21 runs: 2 to 3 s each on 4 vCPUs, summing to 48 s.", "Its runs, timed or not, include those on the perfect crystal, and the semilocal search for the defect's structures."]}}